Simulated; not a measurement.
{"formula": "ZrCrSi2", "space_group": "Pbam", "property": "Bader charges", "method": {"name": "r²SCAN, with Bader's analysis of the density", "program": "our DFT code", "known_error": "In our tests on over 100 crystals, our DFT code's and VASP's mean charges of an element differed by 0.01 e in the median, and by about 0.3 e at most, in perchlorates, where our DFT code's match a calculation with all the electrons."}, "notes": ["Sites are numbered by element in the order of the structure's list, and are given only where an element's atoms differ by 0.05 e or more.", "A Bader charge is not an oxidation state: in a salt it's usually smaller, and in an alloy it also counts how the atoms share the space.", "Our own script averages the atoms' charges, and gives any maximum of the density on a bond between two like atoms of a non-metal or metalloid to those atoms.", "Electrons between the atoms, as in an electride, count as an atom's unless the density has a maximum there.", "The remaining notes are on the crystal's structure and ground state.", "r²SCAN puts the magnetic metals Cr, Fe and Co too low in energy beside many of their compounds, so one that has been made can seem unstable, most of all where that element is among its competing phases.", "A non-collinear magnetic order, of which none was calculated, may be lower.", "r²SCAN can give a metal moments that are too large, or that the real one lacks, and can choose the wrong order."], "caution": "The crystal's structure or ground state is in some doubt; see the notes after the results.", "values": {"mean_charges_e": {"Zr": 1.47, "Cr": 0.36, "Si": -0.92}, "charges_of_unlike_sites_e": {"Si1": -1.29, "Si2": -1.34, "Si3": -0.75, "Si4": -0.58, "Si5": -0.76}, "mean_basin_volumes_Å3": {"Zr": 13.7, "Cr": 11.5, "Si": 17.7}}, "structure": {"cell": {"a": 9.216, "b": 9.92, "c": 7.947}, "sites": [["Zr", "4g", 0.1695, 0.181, 0], ["Zr", "8i", 0.1723, 0.453, 0.2465], ["Cr", "4e", 0, 0, 0.2464], ["Cr", "8i", 0.0797, 0.7523, 0.25], ["Si", "4g", 0.0373, 0.617, 0], ["Si", "4g", 0.128, 0.8973, 0], ["Si", "4h", 0.0364, 0.6191, 0.5], ["Si", "4h", 0.1171, 0.9011, 0.5], ["Si", "8i", 0.1712, 0.1819, 0.3514]], "relaxed_in": "r²SCAN", "starting_structure": "a calculated one from the Materials Project"}, "ground_state": {"method": "r²SCAN", "program": "our DFT code", "energy_above_hull_meV_per_atom": 37, "magnetic_order": "antiferromagnetic"}, "notes_on_the_results": {"notes": ["The remaining notes are on the crystal's structure and ground state.", "In its magnetic order, a distortion shifts atoms by up to 0.02 Å, which is averaged out in the structure that is given."]}, "run_times": {"this_property": ["Our DFT code, r²SCAN single point with Bader charges (96 atoms, 72 k-points, spin-polarised): 6.1 min on 32 vCPUs (AMD EPYC)."]}}